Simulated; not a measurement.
{"formula": "CePuAs2", "space_group": "P4/mmm", "property": "magnetic ground state among collinear orders", "method": {"name": "r²SCAN+rVV10", "program": "dft", "known_error": "On compounds of Ce, Yb and the actinides in our tests, it told rightly whether a magnet has a net moment or is an antiferromagnet in 29 of 41, and gave moments to 30 of 43 that have no magnetic order."}, "notes": ["The moments are spins alone, and a site's is that within a sphere whose radius is about 0.4 of its atom's shortest bond.", "The values with spin–orbit coupling rest on a further run, with no atom moved and the spins started along c. All the others leave it out. A small change in Ce's spin doesn't show that the coupling matters little.", "r²SCAN leaves the 4f electron of trivalent Ce at the Fermi level, which can make an insulator a metal. A partly filled 4f shell has several states in r²SCAN, and a calculation can end in one that is up to 0.1 eV per atom above the lowest.", "A partly filled 5f shell has several states in r²SCAN, and a calculation can end in one that is up to 0.1 eV per atom above the lowest, with another gap and another ranking of the magnetic orders. In our tests, r²SCAN's volumes for metals with moments on plutonium ran from 6% too small to 10% too large.", "The moments on plutonium are the spins alone, without the orbital moment, which opposes the spin and is usually as large or larger. The real moments on plutonium, and their order, may be quite different, and in many such metals they vanish. With five 5f electrons plutonium's real moment is about 1 μB at most, and with six it is zero, so a larger spin here doesn't mean a larger real moment.", "DFT can miss strong correlation in the 5f bands of plutonium, so the real states at the Fermi level may be quite different.", "r²SCAN+rVV10 can give a metal moments that are too large, or that the real one lacks, and can choose the wrong order.", "The moment on Ce is the spin alone, without the orbital moment, which opposes the spin and is usually larger."], "caution": "Some of these results are doubtful; see the notes after them.", "values": {"magnetic_order": "antiferromagnetic", "kind_of_order_is_decided_in_this_method": true, "net_moment_μB_per_formula_unit": 0.0, "site_moments_μB": {"Ce": [0.88, -0.88], "Pu": [4.85, -4.85]}, "with_spin_orbit": {"sizes_of_spin_moments_μB": {"Ce": 0.84, "Pu": 4.63}}, "without_it_on_the_same_k_points": {"sizes_of_spin_moments_μB": {"Ce": 0.89, "Pu": 4.86}}, "list_of_orders_from_another_structure_or_filling": [{"order": "the ground state's order (spins opposed in half of the Pu–Pu pairs at 4.19 Å, all at 5.95 Å and half of the Ce–Pu pairs at 4.20 Å)", "energy_meV_per_magnetic_atom": -66}, {"order": "spins opposed in all of the Pu–Pu pairs at 4.19 Å, none at 5.95 Å and half of the Ce–Pu pairs at 4.20 Å", "energy_meV_per_magnetic_atom": -52}, {"order": "Ce opposed to Pu (spins opposed in none of the Pu–Pu pairs at 4.19 Å, none at 5.95 Å and all of the Ce–Pu pairs at 4.20 Å)", "energy_meV_per_magnetic_atom": -44}, {"order": "parallel spins", "energy_meV_per_magnetic_atom": 0}]}, "structure": {"cell": {"a": 4.239, "c": 5.983}, "sites": [["Ce", "1a", 0, 0, 0], ["Pu", "1d", 0.5, 0.5, 0.5], ["As", "1b", 0, 0, 0.5], ["As", "1c", 0.5, 0.5, 0]], "relaxed_in": "r²SCAN+rVV10", "starting_structure": "a calculated one, made by putting other elements into a structure from the Materials Project or the Crystallography Open Database and relaxing it with the learned potential PET-OMat"}, "ground_state": {"method": "r²SCAN+rVV10", "program": "dft", "energy_above_hull_meV_per_atom": 12}, "notes_on_the_results": {"notes": ["By their coarse meshes of k-points, the list's energies can be several meV off.", "Another structure of this formula, one from Alexandria in space group R-3m, lies 7 meV per atom below the crystal.", "Pu spins are opposed in half of the Pu–Pu pairs at 4.24 Å and in all at 5.99 Å. Ce spins are opposed in half of the Ce–Ce pairs at 4.24 Å and in all at 5.99 Å. The spins form alternating (101) layers, 3.5 Å apart.", "This is the lowest state found from seven collinear starts. The list's distances and energies, per Ce or Pu atom, are from rougher runs with fewer k-points, on the structure to which parallel spins first relaxed. With the full k-points, this state lies 7.9 meV per Ce or Pu atom below parallel spins. The list leaves out further states, from −16.4 up.", "Parallel spins gain 40 meV per Ce or Pu atom by a distortion that changes the crystal's symmetry, to which an opposed order led, and the comparison allows for that. Much of that gain may come from another filling of the f orbitals, and not from the atoms' moves.", "The list is from before parallel spins gained 40 meV per Ce or Pu atom, so its differences hold much of that gain, and aren't couplings of the spins."]}}